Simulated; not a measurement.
{"formula": "KInGe2O6", "space_group": "C2/c", "property": "refractive index and optical absorption", "method": {"name": "r²SCAN by independent particles, moved to HSE06's gap, without excitons, local fields, phonons or spin–orbit coupling", "program": "dft", "known_error": "In our tests on 54 crystals with direct gaps over 1.2 eV, it missed the refractive index measured below the gap by 3% on average, while Abbe numbers were about a quarter too high, and absorption near the edge was often only half the measured."}, "notes": ["The remaining notes are on the crystal's structure and ground state.", "The gap in r²SCAN is typically 20 to 30% too narrow, by our tests."], "structure": {"cell": {"a": 10.346, "b": 9.529, "c": 5.636, "beta": 105.03}, "sites": [["K", "4e", 0, 0.1886, 0.25], ["In", "4e", 0, 0.6029, 0.25], ["Ge", "8f", 0.2148, 0.0893, 0.7892], ["O", "8f", 0.1103, 0.4284, 0.1302], ["O", "8f", 0.1493, 0.016, 0.0225], ["O", "8f", 0.1515, 0.2551, 0.7145]], "relaxed_in": "r²SCAN", "starting_structure": "a calculated one from the Materials Project"}, "values": {"refractive_index_at_long_wavelengths": 1.76, "electronic_permittivity": 3.11, "refractive_index_at_589_nm": 1.79, "refractive_index_at_589_nm_by_polarisation": {"at 13° from c": 1.77, "along b": 1.79, "at 28° from a": 1.8}, "birefringence_at_long_wavelengths": 0.023, "birefringence_at_589_nm": 0.024, "abbe_number": 42, "onset_of_direct_absorption_at_1_per_μm_eV": 4.53, "onset_above_band_gap_eV": 0.17, "onset_of_direct_absorption_at_10_per_μm_eV": 5.57, "direct_absorption_at_589_nm_per_μm": 0, "efficiency_of_an_ideal_solar_cell_0.5_μm_thick_by_direct_absorption_percent": 0.0}, "ground_state": {"method": "r²SCAN", "program": "dft", "energy_above_hull_meV_per_atom": 0, "magnetic_order": "none"}, "notes_on_the_results": {"notes": ["Every transition is moved up by 1.12 eV, which makes the least direct gap 4.46 eV, as in HSE06. The band gap in HSE06 is 4.36 eV, and without phonons nothing is absorbed between the two.", "The transition across r²SCAN's least direct gap, at Γ, is allowed: its Kane energy 2|p|²/m is 1.34 eV, as a mean over polarisations.", "Some polarisation reaches 1 per μm at 4.47 eV, and at 4.72 eV all of them do, a spread of 0.25 eV. The first polarisation lies nearly perpendicular to the ab plane and the last at 6° from a, 89° apart.", "Up to 11 eV, the mean ε₂, smoothed, has a peak of 2.3 at 8.9 eV.", "The onsets share the error of HSE06's gap. In our tests on crystals other than halides to which it gave 4 to 6 eV, HSE06 missed 14 measured band gaps by 0.4 eV on average, nearly always too narrow, and 28 edges of absorption by as much, either way."]}, "run_times": {"this_property": ["HSE06 single point with band energies (20 atoms, 24 k-points, bands at 4 k-points): 25 s on 16 vCPUs (AMD EPYC).", "r²SCAN single point with independent-particle optics, 2 runs (20 atoms, 60 k-points): 64 s (1 k-point for the optics, 32 empty bands) and 15 min (59 empty bands) on 4 vCPUs (Intel Xeon).", "Together these used 71 vCPU-minutes."]}}